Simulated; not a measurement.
{"formula": "NaTiO(AsO4)", "space_group": "P2_1/c", "property": "dielectric response", "method": {"name": "r²SCAN perturbation theory, at 0 K", "program": "dft", "known_error": "In our tests against measurements, in r²SCAN, electronic permittivities under 5, in transition metals' compounds, were typically 10% off (4 crystals), and static ones under 20 were 4% off (85, mostly measured at room temperature)."}, "notes": ["The indices and the reflectance, at normal incidence, hold well below the gap and above the vibrations, and the polarisability is by Clausius and Mossotti's relation. A single permittivity is a mean over directions, and the single index and the reflectance follow from the mean electronic permittivity. The principal indices are listed lowest first, and the birefringence is their spread.", "Tensors have x along a and y in the plane of a and b, and a Born tensor is that of the atom at its site's listed position, with a row for each direction of the field. An element's sites are numbered in the structure's order.", "The listed frequencies are harmonic, at Γ and transverse, with each degenerate set given once. Stability away from Γ wasn't calculated.", "The remaining notes are on the crystal's structure and ground state.", "In a wide-gap oxide of Ti, V, Nb, Ta, Mo or W, the gap in r²SCAN is typically 0 to 15% below the measured edge of absorption, by our tests."], "caution": "Some of these results are doubtful; see the notes after them.", "structure": {"cell": {"a": 6.716, "b": 8.779, "c": 7.192, "beta": 114.54}, "sites": [["Na", "4e", 0.2474, 0.075, 0.2367], ["Ti", "4e", 0.2523, 0.7434, 0.9829], ["As", "4e", 0.2495, 0.0678, 0.7486], ["O", "4e", 0.0563, 0.1827, 0.5813], ["O", "4e", 0.1507, 0.5408, 0.3858], ["O", "4e", 0.2502, 0.6856, 0.7511], ["O", "4e", 0.3562, 0.5381, 0.1162], ["O", "4e", 0.4355, 0.1878, 0.913]], "relaxed_in": "r²SCAN", "starting_structure": "a calculated one from the Materials Project"}, "values": {"static_permittivity": 16.2, "electronic_permittivity": 3.85, "ionic_permittivity": 12.3, "refractive_index": 1.96, "principal_refractive_indices": [1.89, 1.911, 2.083], "birefringence": 0.193, "reflectance_below_the_gap": 0.106, "electronic_polarisability_Å3_per_formula_unit": 11.2, "static_permittivity_tensor": [[14.8, 0, -0.9], [0, 13.1, 0], [-0.9, 0, 20.6]], "electronic_permittivity_tensor": [[3.62, 0, -0.18], [0, 3.65, 0], [-0.18, 0, 4.29]], "born_charges_e": [{"site": "Na", "mean": 1.14, "tensor": [[1.2, 0.03, -0.02], [0, 1.16, 0], [-0.02, -0.07, 1.06]]}, {"site": "Ti", "mean": 5.69, "tensor": [[5.19, 0.66, -1.28], [1.08, 4.83, -0.25], [-0.12, 0.42, 7.06]]}, {"site": "As", "mean": 4.02, "tensor": [[3.74, -0.02, 1.13], [0.01, 4.38, 0], [-0.13, 0.15, 3.94]]}, {"site": "O1", "mean": -2.09, "tensor": [[-2.79, 0.86, -0.93], [0.98, -1.82, 0.47], [-0.82, 0.44, -1.65]]}, {"site": "O2", "mean": -1.95, "tensor": [[-1.44, 0.35, 0.19], [0.25, -2.72, -0.8], [0.18, -0.85, -1.7]]}, {"site": "O3", "mean": -2.69, "tensor": [[-1.8, 0.09, 1.7], [0.02, -1.29, -0.08], [1.61, -0.22, -4.98]]}, {"site": "O4", "mean": -1.99, "tensor": [[-1.5, -0.4, 0.24], [-0.31, -2.62, 0.94], [0.29, 1.0, -1.85]]}, {"site": "O5", "mean": -2.14, "tensor": [[-2.61, -0.87, -1.03], [-1.01, -1.92, -0.62], [-0.98, -0.63, -1.88]]}], "infrared_active_frequencies_cm-1": [93, 104, 132, 142, 148, 149, 173, 188, 189, 204, 213, 214, 229, 234, 247, 256, 258, 265, 272, 283, 293, 312, 321, 327, 357, 367, 384, 397, 432, 447, 458, 470, 471, 484, 502, 601, 767, 775, 797, 806, 809, 857, 870, 924, 940], "permittivity_that_each_adds": [0.0, 0.99, 0.0, 0.05, 0.01, 0.06, 0.69, 0.02, 0.46, 0.54, 0.02, 0.38, 0.02, 0.57, 0.09, 0.0, 1.7, 1.93, 0.46, 0.12, 0.76, 0.06, 0.28, 0.02, 0.26, 0.29, 0.11, 0.17, 0.13, 0.04, 0.03, 0.09, 0.0, 0.12, 0.01, 1.09, 0.26, 0.27, 0.02, 0.01, 0.17, 0.0, 0.01, 0.0, 0.0], "other_optical_frequencies_cm-1": [77, 78, 100, 108, 119, 132, 137, 141, 143, 147, 178, 183, 187, 212, 214, 222, 230, 236, 236, 249, 275, 279, 287, 307, 314, 326, 348, 368, 388, 416, 419, 438, 443, 455, 459, 471, 489, 521, 602, 785, 786, 795, 800, 806, 819, 876, 887, 950], "highest_polar_longitudinal_frequency_cm-1": 941}, "ground_state": {"method": "r²SCAN", "program": "dft", "energy_above_hull_meV_per_atom": 0, "magnetic_order": "none"}, "notes_on_the_results": {"notes": ["The k-mesh may be coarse for the vibrations. It wasn't refined further, since a small error in their forces would change the static permittivity by under 4%.", "Of the 12.3 that the ions add to the mean permittivity, 1.93 comes from the vibration at 265 cm⁻¹ (kinetic energy 75% O and 22% Ti), 1.70 from that at 258 cm⁻¹ (53% O and 41% Ti) and 1.09 from that at 601 cm⁻¹ (89% O and 11% Ti). The lowest vibration that adds 0.1 or more is at 104 cm⁻¹ (84% Na), and adds 0.99. The polar vibrations' mean frequency, weighted by what each adds and taken over inverse squares, is 221 cm⁻¹.", "The lowest optical vibration's kinetic energy is 69% O and 21% As, and the highest one's 87% O.", "The structure's symmetry forbids piezoelectricity."]}, "run_times": {"this_property": ["r²SCAN DFPT Γ-point phonons, permittivity and Born charges with their ground state (32 atoms, 24 k-points, further k-points of its own for the field's response): 92 s on 16 vCPUs (AMD EPYC)."]}}